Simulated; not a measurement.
{"formula": "BaAl2O4", "space_group": "P6_322", "property": "barrier to an ion's migration", "of": {"ion": "Ba", "charge": 2, "mechanism": "interstitial", "path": "the easiest"}, "method": {"name": "r²SCAN in a supercell, on paths from nudged elastic bands in the learned potential PET-MAD", "program": "The DFT code, with UPET 0.3.1 and ASE 3.30 for the paths", "known_error": "For insulators' own interstitials we have compared only four barriers with measurements, and plain r²SCAN was 0.2 to 0.4 eV too low for F in three fluorites, and 0.06 for Ag in AgBr; the highest of those barriers is about 1.0 eV."}, "notes": ["The barrier is the least energy, above the lowest form of one isolated interstitial, at which the hops that were found join into an endless path. The energy to make the interstitial, its binding to other defects, and zero-point motion are left out.", "The supercell has 56 atoms and repeats every 8.9 Å, with the crystal's lattice held. The interstitial is made by adding Ba²⁺, against a uniform background charge, so no polaron goes with it.", "The potential's own values and the hops' lengths come from structures that the learned potential PET-MAD relaxed and DFT didn't. The potential was trained on r²SCAN, and has no notion of charge.", "Within one search, any second potential only recalculates the energies, with no atom moved, and its figures aren't given here.", "Fixed settings of the search for hops, unless a run says otherwise: BFGS relaxes the defect's forms to 0.015 eV/Å or for 150 steps, whichever comes first. A band starts with 5 to 9 images between its ends, and has springs of 1 eV/Å² and the improved tangent. FIRE moves it to 0.3 eV/Å or for 25 steps, and then, with its top image climbing and looser limits for the others, to 0.04 eV/Å or for 80 steps. A band that passes a resting place is split there. A top image that hasn't settled is then moved on its own, by BFGS. A hop is given up if its ends relax to other places, if over 0.12 eV/Å is left on its top image, or if an atom jumps over 2.2 Å between images. In a larger cell BFGS relaxes each form and saddle to 0.01 eV/Å or for 110 steps, with a saddle kept from moving along its band. Any band still running 120 minutes into the search is stopped, and so is any relaxation at 180 minutes.", "Fixed settings of DFT's correction of a hop: it takes up to 10 quasi-Newton steps, which start from the potential's force constants and move no atom over 0.2 Å. They end once the next is predicted to change the energy by under 0.02 eV, or 0.06 after the last that is allowed, and that change is added. A saddle whose first forces reach 0.15 eV/Å (rms) is also tested by a step off it, if any step is left.", "The remaining notes are on the crystal's structure and ground state.", "The gap in r²SCAN is typically 20 to 30% too narrow, by our tests."], "caution": "Some of these results are doubtful; see the notes after them.", "structure": {"cell": {"a": 5.203, "c": 8.894}, "sites": [["Ba", "2b", 0, 0, 0.25], ["Al", "4f", "1/3", "2/3", 0.0541], ["O", "2c", "1/3", "2/3", 0.25], ["O", "6g", 0.6463, 0, 0]], "relaxed_in": "r²SCAN", "starting_structure": "a calculated one from the Materials Project"}, "values": {"barrier_eV": 1.13, "path_crosses_the_crystal": "in the ab plane", "hops_calculated_in_DFT": [{"between": "two like interstitial sites", "atoms_move_by_Å": [3.03, 3.02], "saddle_above_the_lowest_form_eV": 1.13}], "neighbours_of_the_ion_that_moves_farthest": {"at_the_limiting_saddle": "8 O at 2.54 to 2.91 Å and 6 Al at 2.97 to 3.31 Å", "nearest_other_atom_there": "Ba at 3.55 Å", "nearest_O_there_had_they_not_moved": "2.47 to 3.27 Å", "nearest_O_when_it_is_on_its_lattice_site": "9 at 2.89 to 3.00 Å"}, "by_the_learned_potential_alone": {"barrier_without_size_correction_eV": null, "energies_along_the_limiting_hop_without_size_correction_eV": [0.0, 0.26, 0.85, 1.22, 1.25, 1.02, 0.48, 0.14, 0.01], "limiting_hop_bows_by_Å": 0.1}}, "ground_state": {"method": "r²SCAN", "program": "dft", "energy_above_hull_meV_per_atom": 0, "magnetic_order": "none"}, "notes_on_the_results": {"notes": ["In PET-MAD the perfect supercell is slightly unstable: relaxed from small random shifts, its atoms end up to 0.44 Å from their sites, and its energy falls by 1.9 meV per atom, or 0.11 eV in all. The hops are those of the distorted supercell, with one of each kind standing for the rest.", "As the potential relaxes it in this supercell, without DFT, the interstitial is at (0.67, 0.33, 0.25), with 8 O at 2.63 to 3.00 Å and 2 Al at 2.86 Å.", "The barrier isn't corrected for the strain between the defect and its periodic copies, which is often worth 0.1 eV. The potential's correction, from a cell of 168 atoms (13.7 Å), wasn't applied, since its energies, on structures that it relaxed and DFT didn't, shift there against each other by up to 0.39 eV, which is more than strain would explain, so the cell's size may matter more than usual. By a sum over point charges, the charge's interaction with its copies makes the barrier too high by about 0.7 eV divided by the static permittivity, which wasn't calculated.", "On the potential's interstitial and saddle, r²SCAN found forces of 0.14 eV/Å (rms). Relaxing them in r²SCAN moved atoms by up to 0.11 Å. That took 1 step for the interstitial and 1 step for the saddle.", "No barrier is given for all three directions, since DFT didn't settle the saddle in 10 steps from the learned potential's structure.", "The potential's own barrier has no value, since the top of a hop that may decide the barrier changes from 1.25 to 0.86 eV between supercells of 56 and 168 atoms. Taken as they stand, its energies give 1.25 eV in this supercell.", "The search follows a limited number of forms and hops, and can miss a lower path. Of 5 candidate hops, 4 were followed to a saddle."]}, "run_times": {"this_property": ["The learned potential PET-MAD, relaxations and nudged elastic bands for an interstitial's hops (57 atoms, at least 4 paths, minima and saddles relaxed again with 169 atoms): 9.3 min on 16 vCPUs (Intel Xeon).", "The learned potential PET-MAD, finite-difference Hessian to precondition DFT's steps, 2 runs (57 atoms): 32 s each on 4 vCPUs (Intel Xeon).", "r²SCAN single point, 4 runs (57 atoms, 1 k-point, charged cell): 15 to 17 s each on 4 vCPUs (AMD EPYC), summing to 66 s.", "Together these used 2.6 vCPU-hours."]}}